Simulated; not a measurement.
{"formula": "C8H26O4Pt2", "space_group": "P-1", "property": "relaxed structure and formation energy", "method": {"name": "r²SCAN+rVV10", "program": "dft", "known_error": "On molecular and organic crystals with hydrogen in our tests, none with a Hubbard U, it put 14 formation energies 0.1 eV per atom below their measured enthalpies, and made volumes 5% too small, on average. Its competing phases and elements may have used any of our builds. Put on one zero, their energies agreed within 0.13 meV per atom in nine of ten, but about one magnetic run in fifty ended in another state."}, "notes": ["DFT took every step of the relaxation. No distortion of lower symmetry was looked for, except any that an order of spins or orbitals brings, so the crystal may be unstable against one.", "The values with spin–orbit coupling rest on a further run, with no atom moved. All the others leave it out.", "The hull is built from a list of measured and predicted phases of these elements, in the same method. Most of those were relaxed by a learned potential and then loosely by DFT, which in a few left the potential's cell as it was.", "In our tests the cohesive energies of 22 transition metals missed by 0.4 eV per atom on average, and a compound carries its elements' errors in proportion.", "The formation energy leaves out zero-point energy, which matters with so much hydrogen.", "The cohesive energy is relative to free atoms, and not to free molecules.", "An organic compound can lie far above the hull and still keep, since its bonds change only over high barriers.", "The groups are judged by their atoms' distances, and leave out bonds to metals.", "A label such as Pt1 counts that element's sites, in the structure's order.", "The formation energy is relative to fcc Pt, H₂ molecules, graphite and O₂ molecules.", "Our list of phases has no other structure of this formula, so none was compared.", "In a crystal of molecules, the gap in r²SCAN+rVV10 was typically 35 to 45% narrower than by G₀W₀ in our tests."], "values": {"formation_energy_eV_per_atom": -0.284, "energy_above_hull_meV_per_atom": 181, "cohesive_energy_eV_per_atom": 3.94, "band_gap_eV": 3.42, "gap_is_direct": false, "least_direct_gap_eV": 3.44, "density_g_per_cm3": 2.96, "volume_Å3_per_atom": 8.09, "magnetic_order": "none", "formation_energy_with_spin_orbit_eV_per_atom": -0.284, "band_gap_with_spin_orbit_eV": 3.36, "least_direct_gap_with_spin_orbit_eV": 3.37, "covalent_groups_of_non_metals_per_formula_unit": {"CH3O": 2, "OH": 1, "CH3": 5, "CH4O": 1}, "dimensions_of_bonding": 0, "is_polar": false, "nearest_neighbours_Å": {"H–O": 0.98, "H–C": 1.09, "C–O": 1.41, "Pt–C": 2.01}, "neighbours": {"Pt1": "2 C at 2.02 Å and 4 O at 2.02 to 2.23 Å [PtC₂O₄ octahedron, uneven bonds, angles 80 to 96°]", "Pt2": "3 C (1 at 2.01 and 2 at 2.02 Å) and 3 O (1 at 2.21, 1 at 2.22 and 1 at 2.24 Å)", "H1, H3, H4, H5, H6, H7, H8, H10, H11, H12, H13, H14, H15, H16, H17, H18, H19, H20, H21, H22, H23, H24, H25 and H26": "1 C at 1.09 to 1.10 Å", "H2 and H9": "1 O at 0.98 to 0.99 Å, facing 1 O at 1.77 to 1.84 Å (O–H···O 158 to 173°)", "C1, C5 and C6": "3 H at 1.09 to 1.10 Å and 1 O at 1.41 to 1.42 Å", "C2, C3, C4, C7 and C8": "3 H at 1.09 Å and 1 Pt at 2.01 to 2.02 Å", "O1": "1 C at 1.41 Å and 2 Pt at 2.02 and 2.21 Å", "O2": "1 H at 0.98 Å and 2 Pt at 2.03 and 2.22 Å (Pt–O–Pt 102°)", "O3": "1 H at 0.99 Å and 1 C at 1.42 Å", "O4": "1 C at 1.42 Å and 3 Pt (1 at 2.21, 1 at 2.23 and 1 at 2.24 Å)"}, "shortest_distances_of_other_pairs_Å": {"Pt–Pt": 3.31}, "lowest_mixture_of_other_formulas": [{"formula": "CH4", "space_group": "I-43m", "share_of_atoms": 0.562, "formation_energy_eV_per_atom": -0.258, "structure_is_from": "the Materials Project"}, {"formula": "H2O", "space_group": "R-3", "share_of_atoms": 0.3, "formation_energy_eV_per_atom": -1.067, "structure_is_from": "the Materials Project"}, {"formula": "C", "share_of_atoms": 0.087}, {"formula": "Pt", "share_of_atoms": 0.05}], "energy_above_that_mixture_meV_per_atom": 181}, "structure": {"cell": {"a": 8.752, "b": 9.046, "c": 9.615, "alpha": 72.05, "beta": 63.39, "gamma": 81.18}, "sites": [["Pt", "2i", 0.0336, 0.0503, 0.1358], ["Pt", "2i", 0.2287, 0.2414, 0.7503], ["H", "2i", 0.0418, 0.2058, 0.516], ["H", "2i", 0.0395, 0.6759, 0.005], ["H", "2i", -0.0295, 0.3736, 0.588], ["H", "2i", 0.0784, 0.9482, 0.5636], ["H", "2i", 0.1001, 0.76, 0.6846], ["H", "2i", 0.0908, 0.5095, 0.7027], ["H", "2i", 0.1762, 0.7741, 0.3514], ["H", "2i", 0.1769, 0.3941, 0.2582], ["H", "2i", 0.1523, 0.4229, 0.0211], ["H", "2i", 0.2141, 0.0509, 0.2927], ["H", "2i", 0.246, 0.4852, 0.5112], ["H", "2i", 0.2475, 0.9082, 0.6246], ["H", "2i", 0.2969, 0.1844, 0.0967], ["H", "2i", 0.3378, 0.8186, 0.8018], ["H", "2i", 0.2848, 0.5734, 0.1647], ["H", "2i", 0.3354, -0.0189, 0.1192], ["H", "2i", 0.3041, 0.1758, 0.4807], ["H", "2i", 0.3116, 0.5357, 0.6407], ["H", "2i", 0.3851, 0.4074, 0.0967], ["H", "2i", 0.2933, 0.7984, 0.0055], ["H", "2i", 0.4145, 0.3754, 0.8242], ["H", "2i", 0.4415, 0.9395, 0.8466], ["H", "2i", 0.4641, 0.2973, 0.45], ["H", "2i", 0.4617, 0.0975, 0.5546], ["H", "2i", 0.4786, 0.1771, 0.8331], ["H", "2i", 0.4535, 0.6796, 0.3565], ["C", "2i", 0.0448, 0.7519, 0.3793], ["C", "2i", 0.1146, 0.8843, 0.6609], ["C", "2i", 0.243, 0.0697, 0.1657], ["C", "2i", 0.2205, 0.4685, 0.6371], ["C", "2i", 0.2625, 0.4692, 0.1427], ["C", "2i", 0.3217, 0.882, 0.8878], ["C", "2i", 0.3812, 0.1995, 0.5345], ["C", "2i", 0.4413, 0.2841, 0.7632], ["O", "2i", -0.0093, 0.18, 0.7567], ["O", "2i", 0.068, 0.2731, 0.9952], ["O", "2i", 0.1903, 0.5158, 0.0294], ["O", "2i", 0.1859, 0.9937, 0.9004]], "relaxed_in": "r²SCAN+rVV10", "before_relaxation": {"source": "a measured one from the Crystallography Open Database", "space_group": "P-1", "cell": {"a": 8.74, "b": 9.233, "c": 9.889, "alpha": 70.96, "beta": 64.9, "gamma": 81.15}, "sites": [["Pt", "2i", 0.0263, 0.0523, 0.1354], ["Pt", "2i", 0.2286, 0.2364, 0.7613], ["H", "2i", 0.0055, 0.1658, 0.5503], ["H", "2i", 0.0147, 0.6613, 0.024], ["H", "2i", 0.0309, 0.3335, 0.5512], ["H", "2i", 0.1042, 0.9387, 0.5859], ["H", "2i", 0.1054, 0.7687, 0.6979], ["H", "2i", 0.128, 0.5117, 0.7004], ["H", "2i", 0.1523, 0.7412, 0.3565], ["H", "2i", 0.1641, 0.4632, 0.2654], ["H", "2i", 0.1904, 0.4073, 0.0357], ["H", "2i", 0.1907, 0.0624, 0.2921], ["H", "2i", 0.2411, 0.4736, 0.5393], ["H", "2i", 0.2449, 0.8877, 0.6567], ["H", "2i", 0.2736, 0.1798, 0.1213], ["H", "2i", 0.283, 0.7911, 0.9015], ["H", "2i", 0.3063, 0.58, 0.1299], ["H", "2i", 0.3154, 0.0002, 0.1484], ["H", "2i", 0.3255, 0.1553, 0.5141], ["H", "2i", 0.3297, 0.5087, 0.6372], ["H", "2i", 0.3362, 0.3995, 0.1545], ["H", "2i", 0.3358, 0.8637, 0.0018], ["H", "2i", 0.3991, 0.3497, 0.8545], ["H", "2i", 0.4175, 0.9257, 0.8152], ["H", "2i", 0.4425, 0.2918, 0.4788], ["H", "2i", 0.4767, 0.1211, 0.5717], ["H", "2i", 0.4769, 0.1839, 0.8409], ["H", "2i", 0.4793, 0.6723, 0.3125], ["C", "2i", 0.0308, 0.7623, 0.3871], ["C", "2i", 0.1268, 0.8765, 0.6771], ["C", "2i", 0.2277, 0.0769, 0.1801], ["C", "2i", 0.2323, 0.4616, 0.6445], ["C", "2i", 0.252, 0.483, 0.1591], ["C", "2i", 0.3148, 0.8856, 0.9072], ["C", "2i", 0.3893, 0.1959, 0.5545], ["C", "2i", 0.4328, 0.2801, 0.7898], ["O", "2i", 0.0036, 0.1724, 0.7488], ["O", "2i", 0.0543, 0.2667, 0.9895], ["O", "2i", 0.1774, 0.4918, 0.0545], ["O", "2i", 0.1821, 0.9956, 0.9116]]}}, "measured": ["Measured at 150 K: a = 8.740 Å, b = 9.233 Å, c = 9.889 Å, α = 70.96°, β = 64.90° and γ = 81.15° (Safa et al., Organometallics, 2011; COD 4064924). The relaxed volume is 5.2% smaller. In the measured cell, the relaxed fractional coordinates put every atom but H within 0.27 Å of its measured place, and every H within 0.86 Å. A measured place of H is often rough, above all where it was found with X-rays, which hardly see H and put it too near the atom that it is bonded to."], "notes_on_the_results": {"notes": ["Its volume ends 5% smaller than in the measured structure from which it began. The calculation leaves out thermal and zero-point expansion.", "Through its 4 O, Pt1 shares edges with 3 Pt. Through its 3 O, Pt2 shares edges with 2 Pt. That count leaves out C.", "The strongest bonds, judged by their lengths, form separate Pt₄H₄₄C₁₄O₆ and CH₄O groups, and the shortest contact between those is H–O at 1.77 Å. Between atoms other than H it is O–O at 2.75 Å.", "No moments survive from a start with parallel spins.", "The band gap is indirect, from the zone-boundary point k = (0.5, 0, 0.5) to the zone-boundary point k = (0.5, 0, 0). The least direct gap lies at a point near k = (0.53, 0.06, 0.25). Here k is in the reciprocal axes of the conventional cell."]}, "run_times": {"relaxation_and_ground_state": ["The learned potential PET-MAD, first guess at the structure, which DFT may not use (80 atoms): 71 s on 4 vCPUs (Intel Xeon).", "r²SCAN+rVV10 single point, 3 runs (80 atoms): from 6 s (12 k-points) to 33 s (18 k-points, spin-polarised) on 16 vCPUs, summing to 53 s.", "r²SCAN+rVV10 relaxation, 6 runs (80 atoms): from 15 s (18 k-points, 2 steps) to 71 s (18 k-points, 9 steps) on 16 vCPUs, summing to 3.3 min.", "r²SCAN+rVV10 single point with band energies, 3 runs (80 atoms, 18 k-points): from 11 s (bands at 30 k-points) to 58 s (bands at 96 k-points) on 16 vCPUs, summing to 1.9 min.", "r²SCAN+rVV10+SOC single point with band energies (80 atoms, 12 k-points, bands at 16 k-points): 19 s on 16 vCPUs (AMD EPYC).", "Together these used 1.8 vCPU-hours."]}}